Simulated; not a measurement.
{"formula": "LaYIrO6", "space_group": "P-31c", "property": "lattice thermal conductivity", "of": {"temperature_K": 300}, "method": {"name": "harmonic phonons by finite displacements in r²SCAN", "program": "Our DFT code for the forces and phonopy 4.13 for the interpolation, with our own scripts for the force constants and sums", "known_error": "In our tests of r²SCAN, 11 of 136 crystals with a measured structure had an imaginary mode, and in 7 crystals whose lowest mode was at 20i to 73i cm⁻¹, VASP's lay within 9 cm⁻¹ of it."}, "notes": ["Its magnetic state has less symmetry than its space group, as has any distortion that comes with it, which can split modes, and where it makes two kinds of one named point, the softer is listed.", "The values leave out spin–orbit coupling.", "The remaining notes are on the crystal's structure and ground state.", "With spin–orbit coupling a gap in r²SCAN is usually too narrow, so it needn't be nearer the real one than the gap without.", "The magnetic orders were compared without spin–orbit coupling, which is strong on Ir, and can change which is lowest.", "r²SCAN can choose the wrong magnetic order, or give one to a crystal that really has none."], "caution": "The crystal's structure or ground state is in some doubt; see the notes after the results.", "values": {"conductivity_W_per_m_K": null}, "structure": {"cell": {"a": 5.516, "c": 10.064}, "sites": [["La", "2b", 0, 0, 0], ["Y", "2c", "1/3", "2/3", 0.25], ["Ir", "2d", "2/3", "1/3", 0.25], ["O", "12i", 0.0428, 0.3803, 0.6409]], "relaxed_in": "r²SCAN", "starting_structure": "a calculated one from the Alexandria database"}, "ground_state": {"method": "r²SCAN", "program": "our DFT code", "energy_above_hull_meV_per_atom": 64, "magnetic_order": "antiferromagnetic"}, "notes_on_the_results": {"notes": ["No conductivity was calculated, since the Boltzmann equation needs every phonon to be real.", "There are imaginary modes at 2 of the 6 wavevectors that were calculated. The lowest calculated mode is 32i cm⁻¹ at M. It has 49% of its kinetic energy on La, 31% on Y and 14% on O. So the crystal would distort at 0 K, unless zero-point motion prevents it. Heat can make such a structure stable, which harmonic phonons can't show.", "The remaining notes are on the crystal's structure and ground state.", "The ground state's band edges weren't searched for again with spin–orbit coupling, so its gap with that may be too wide.", "Without a U, the gap in r²SCAN of a compound with moments on an open d shell can be several times too narrow."]}, "run_times": {"this_property": ["Our DFT code, r²SCAN single point, 134 runs (spin-polarised): from 61 s (36 atoms, 120 k-points) to 5.3 min (72 atoms, 60 k-points) on 16 vCPUs (AMD EPYC), summing to 6.8 h.", "Our DFT code, PBEsol+U single point (36 atoms, 16 k-points, spin-polarised): 35 s on 4 vCPUs (AMD EPYC).", "Our DFT code, PBEsol+U single point, 2 runs (36 atoms, spin-polarised): 25 s (72 k-points) and 27 s (96 k-points) on 16 vCPUs (AMD EPYC).", "Our DFT code, PBEsol+U relaxation (36 atoms, 45 k-points, spin-polarised, 6 steps): 31 s on 16 vCPUs (AMD EPYC).", "Our DFT code, PBEsol+U single point with band energies, 3 runs (36 atoms, 72 k-points, spin-polarised): from 35 s (bands at 20 k-points) to 88 s (bands at 93 k-points) on 16 vCPUs (AMD EPYC), summing to 2.7 min.", "Our DFT code, PBEsol+U DFPT permittivity and Born charges with their ground state (36 atoms, 72 k-points, further k-points of its own for the field's response, spin-polarised): 7.4 min on 16 vCPUs (AMD EPYC).", "phonopy, phonon spectrum and thermal properties from given force constants (18 atoms): 8 s on 4 vCPUs (AMD EPYC).", "phonopy, phonon density of states from given force constants (18 atoms): 4 s on 4 vCPUs (AMD EPYC).", "Together these used 113 vCPU-hours."]}}